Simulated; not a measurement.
{"formula": "La2PdCu", "space_group": "Amm2", "property": "electric field gradients and quadrupole couplings", "method": {"name": "r²SCAN", "program": "our DFT code", "known_error": "In our tests on 74 crystals, 83 quadrupole couplings of various elements lay typically 10% from the measured ones, and within 25% four times in five, though small ones can be far off."}, "notes": ["The gradients are for atoms at rest. Vzz is the tensor's principal value of largest size. A coupling is the size of eQVzz/h, for the isotope's tabulated quadrupole moment Q (Stone, IAEA, INDC(NDS)-0833, 2021). A site's number counts its element's sites in the structure's order.", "The gradient at Pd is what is left of large parts that cancel. In our repeats of gradients over 0.3 × 10²¹ V/m² that passed our other checks, our DFT code's and VASP's sizes differed by over a quarter at 3 of 36 sites of Pd and 12 of 55 of Pt."], "caution": "Some of these results are doubtful; see the notes after them.", "values": {"sites": {"La1": {"Vzz_1e21_V_per_m2": -3.81, "asymmetry": 0.31, "isotope": "139La", "quadrupole_coupling_size_MHz": 19.0, "highest_NQR_line_MHz": 4.02}, "La2": {"Vzz_1e21_V_per_m2": 5.07, "asymmetry": 0.67, "isotope": "139La", "quadrupole_coupling_size_MHz": 25.3, "highest_NQR_line_MHz": 5.16}, "Pd": {"Vzz_1e21_V_per_m2": 7.4, "asymmetry": 0.92, "isotope": "105Pd", "quadrupole_coupling_size_MHz": 118, "highest_NQR_line_MHz": 31.7}, "Cu": {"Vzz_1e21_V_per_m2": 2.89, "asymmetry": 0.87, "Vzz_axis": "along b", "isotope": "63Cu", "quadrupole_coupling_size_MHz": 15.4, "highest_NQR_line_MHz": 8.61}}}, "structure": {"cell": {"a": 4.638, "b": 3.982, "c": 11.05}, "sites": [["La", "2a", 0, 0, 0], ["La", "2b", 0.5, 0, 0.2704], ["Pd", "2a", 0, 0, 0.7096], ["Cu", "2b", 0.5, 0, 0.56]], "relaxed_in": "r²SCAN", "starting_structure": "a calculated one from the Open Quantum Materials Database"}, "ground_state": {"method": "r²SCAN", "program": "our DFT code", "energy_above_hull_meV_per_atom": 16, "magnetic_order": "none"}, "notes_on_the_results": {"notes": ["By Löwdin's projections, Cu's d orbitals hold 9.69 electrons, and dxy + dx²−y² − (dxz + dyz)/2 − dz² is −0.01, with z along the axis of Vzz. These counts move charge from anions to cations, so they compare only between sites with like neighbours, and to about 0.03 electron. A positive imbalance makes Vzz more positive, but uneven p orbitals, which aren't counted, often outweigh it.", "At La1, La2 and Pd, a coarser mesh of k-points may change the gradient by up to a quarter, or by 0.04 × 10²¹ V/m² where it is small.", "Where the asymmetry is near 1, Vzz's sign and axis say little."]}, "run_times": {"this_property": ["Our DFT code, r²SCAN single point with electric field gradients, 2 runs (4 atoms): 36 s (3,900 k-points) and 60 s (9,600 k-points) on 16 vCPUs.", "Our DFT code, r²SCAN single point (4 atoms, 2,112 k-points): 75 s on 4 vCPUs (AMD EPYC).", "Together these used 31 vCPU-minutes."]}}